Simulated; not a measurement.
{"formula": "LiCdP", "space_group": "F-43m", "property": "the band gap in the modified Becke–Johnson potential, a semilocal stand-in for a hybrid", "method": {"name": "the mBJ potential, starting from the crystal as relaxed in r²SCAN", "program": "VASP 6.6.1", "run_in": "mBJ", "in_general": "Tran and Blaha's potential (2009) is made for gaps. It is self-consistent on the ground state's structure and magnetic order, without spin–orbit coupling. In our tests against measured gaps, it erred by 0.2 eV without bias for 29 common s–p semiconductors, where r²SCAN was 0.55 too low. mBJ averaged 0.7 too low for wide-gap insulators, 0.4 for empty d shells and 1.3 for copper(I). Open d shells can be far off. VASP gives the potential and its levels, and our own scripts find the band edges.", "caveats": ["The authors of mBJ fitted its two parameters to the measured band gaps of 23 solids, and this crystal may have been among them."]}, "values": {"band_gap_in_mBJ_in_eV": 1.57, "excess_of_the_least_direct_gap_over_the_band_gap_in_mBJ_in_eV": 0}, "structure": {"cell": {"a": 6.092}, "sites": [["Li", "4a", 0, 0, 0], ["Cd", "4b", 0.5, 0.5, 0.5], ["P", "4c", 0.25, 0.25, 0.25]], "relaxed_in": "r²SCAN", "starting_structure": "a calculated one from the Open Quantum Materials Database"}, "notes_on_the_results": {"notes": ["Band gap in mBJ, by VASP, on the structure that r²SCAN gave: 1.57 eV, direct, at Γ.", "The potential's strength c, which follows from the cell's mean of |∇ρ|/ρ, is 1.21. Becke and Johnson's own potential has c = 1.", "Band gap in r²SCAN itself, by our DFT code in the ground state: 1.11 eV, direct, at Γ."]}, "run_times": {"this_calculation": ["VASP, mBJ ground state and band-edge search (3 atoms, 6×6×6 k-mesh): 42 s on 16 vCPUs (Intel Xeon)."]}}